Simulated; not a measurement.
{"formula": "Fe(NH3)2C2O4", "space_group": "C2/c", "property": "orbital make-up of the electronic states", "method": {"name": "r²SCAN+U+rVV10 (U = 2.5 eV on Fe), with Löwdin's projections of the states", "program": "our DFT code", "known_error": "In our tests on eleven compounds of Cr to Ni, VASP's U, which acts on other orbitals than our DFT code's, gave the d states 1 to 9 points more of the valence edge, in one made the lowest empty state another band's, and moved the d states' centre up by up to 0.4 eV and the anion's p down by up to 0.6 in the five where those were compared, while another choice of orbitals often changes a share by 10 to 60% of itself."}, "notes": ["Our DFT code projects the states on free atoms' orbitals, made orthogonal by Löwdin's method, and our own script averages over energy, so counts and shares are approximate.", "A shell's centre is the mean energy of the middle 80% of its filled states, over all its element's atoms, and its marks are the means around their 10% and 90% points. Its count includes its share of the bonds, so a formally empty shell has one too.", "What a shell has below the lowest energy that is counted, as in the 2s bands of N, O and F, is left out, so its count can be short.", "Energies are from the valence-band top, and states are counted down to −12 eV. A shell may have gaps between its marks, so its centre is a mean and needn't be a level. Weight in a distant band can pull a mark far out, and the centre too.", "The U lowers the filled states of the shell that it acts on and raises the empty ones, so these figures depend on its size.", "The shares of the highest filled and the lowest empty state are means over any states that are degenerate with them. Those within 0.3 eV can differ, since a flatter band nearby can outweigh that state.", "The rest of the states lies in shells that aren't named, such as most elements' outer s, or in no orbital, as between the atoms. Most metals' empty p shells aren't projected on, so their neighbours' counts and shares take in part of that weight.", "The remaining notes are on the crystal's structure and ground state.", "In our tests on oxides, the gap in r²SCAN with a U missed measured ones by 0.5 eV on average, and was about as often too wide as too narrow.", "r²SCAN+U+rVV10 can choose the wrong magnetic order, or give one to a crystal that really has none."], "caution": "The crystal's structure or ground state is in some doubt; see the notes after the results.", "values": {"filled_shells": {"Fe 3d": {"electrons_per_atom": 6.2, "centre_eV": -3.21, "lower_mark_eV": -5.8, "upper_mark_eV": -0.2}, "C 2p": {"electrons_per_atom": 1.4, "centre_eV": -6.98, "lower_mark_eV": -8.8, "upper_mark_eV": -3.6}, "O 2p": {"electrons_per_atom": 4.7, "centre_eV": -5.0, "lower_mark_eV": -8.7, "upper_mark_eV": -2.3}, "N 2p": {"electrons_per_atom": 4.4, "centre_eV": -6.29, "lower_mark_eV": -8.1, "upper_mark_eV": -3.0}, "H 1s": {"electrons_per_atom": 0.4, "centre_eV": -7.68, "lower_mark_eV": -8.4, "upper_mark_eV": -6.3}}, "shares_within_0.3_eV_of_the_valence_band_top_percent": {"Fe 3d": 90, "O 2p": 6, "C 2p": 2, "H 1s": 1, "N 2p": 1, "the rest": 1}, "shares_within_0.3_eV_of_the_conduction_band_bottom_percent": {"O 2p": 46, "C 2p": 46, "H 1s": 1, "Fe 3d": 1, "N 2p": 1, "the rest": 5}, "shares_of_the_highest_filled_state_percent": {"Fe 3d": 90, "O 2p": 6, "C 2p": 2, "H 1s": 1, "the rest": 1}, "shares_of_the_lowest_empty_state_percent": {"C 2p": 46, "O 2p": 46, "H 1s": 2, "the rest": 5}}, "structure": {"cell": {"a": 13.175, "b": 6.731, "c": 8.809, "beta": 128.27}, "sites": [["Fe", "4e", 0, 0.2615, 0.25], ["C", "8f", 0.0587, 0.056, 0.5881], ["O", "8f", 0.095, 0.2095, 0.5518], ["O", "8f", 0.1094, -0.0134, 0.7527], ["N", "8f", 0.1504, 0.4624, 0.3243], ["H", "8f", 0.129, 0.4208, 0.7349], ["H", "8f", 0.2021, 0.4828, 0.9614], ["H", "8f", 0.2157, 0.3776, 0.327]], "relaxed_in": "r²SCAN+U+rVV10 (U = 2.5 eV on Fe)", "starting_structure": "a measured one from the Crystallography Open Database"}, "ground_state": {"method": "r²SCAN+U+rVV10", "program": "our DFT code", "energy_above_hull_meV_per_atom": 54, "magnetic_order": "antiferromagnetic"}, "notes_on_the_results": {"notes": ["The remaining notes are on the crystal's structure and ground state.", "The electrons with a U may settle in several states, and this is the lowest that a search found in this cell."]}, "run_times": {"this_property": ["Our DFT code, r²SCAN+U+rVV10 single point with density of states (30 atoms, 5×5×5 k-mesh, 10×10×10 k-mesh for the density of states, spin-polarised): 3.8 min on 16 vCPUs (AMD EPYC)."]}}